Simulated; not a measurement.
{"series": "Responses to fields and strains: ZrO2 with 2 Y on cation sites and 1 anion vacancy, in a cell of 32 formula units, stress-free", "what_changes": "the dopants' arrangement", "about": "These values are gathered from the members' own records, and the series may have further members that aren't given here. A pair of members is compared in the methods that have both. The methods disagree on it if two put it in opposite orders, each by more than any stated margin, and it's otherwise too close to tell if one is within that margin. Signs are counted likewise. A percentage is null where the mean size is within the margin. Agreement between methods doesn't show that they're right.", "quantities": [{"quantity": "the polar phase's mean static permittivity", "methods_and_checks": ["DFT, for one domain at 0 K, from structures that the learned potential PET-MAD proposed. Each functional has its own relaxations. Against measurements, the static permittivity of stress-free cells in r²SCAN+rVV10 had errors of −31 to +145% (8 values) in HfO2 and its alloys and −11 to +27% (6 values) in ZrO2 and its alloys."], "members": [{"member": "in quasi-random arrangement 1", "r²SCAN+rVV10": 25.3, "r²SCAN": 26.0, "PBEsol": 26.5, "LDA": 25.0, "HSE06": 25.0}, {"member": "in quasi-random arrangement 2", "r²SCAN+rVV10": 26.4, "r²SCAN": 27.3, "PBEsol": 27.9, "LDA": 26.0, "HSE06": 26.3}, {"member": "in quasi-random arrangement 3", "r²SCAN+rVV10": 25.3, "r²SCAN": 26.0, "PBEsol": 26.5, "LDA": 25.1, "HSE06": 25.0}, {"member": "filling adjacent cation planes in turn, normal to the polar phase's b axis", "r²SCAN+rVV10": 25.8, "r²SCAN": 26.6, "PBEsol": 27.1, "LDA": 25.5, "HSE06": 25.7}, {"member": "filling adjacent cation planes in turn, normal to the polar phase's c axis", "r²SCAN+rVV10": 28.1, "r²SCAN": 28.9, "PBEsol": 29.7, "LDA": 28.9, "HSE06": 27.6}], "agreement": {"margin": 0.3, "all methods": {"on_each_member's_sign": {"agree": 5, "disagree": 0}, "on_each_pair's_order": {"agree": 9, "disagree": 0, "too_close_to_tell": 1}}, "r²SCAN against r²SCAN+rVV10": {"on_each_member's_sign": {"agree": 5, "disagree": 0}, "on_each_pair's_order": {"agree": 9, "disagree": 0, "too_close_to_tell": 1}, "mean_difference": 0.78, "mean_absolute_difference_as_percent_of_the_mean_size": 3.0, "mean_absolute_difference_in_changes_between_members_as_percent_of_their_mean_size": 7.5}, "PBEsol against r²SCAN+rVV10": {"on_each_member's_sign": {"agree": 5, "disagree": 0}, "on_each_pair's_order": {"agree": 9, "disagree": 0, "too_close_to_tell": 1}, "mean_difference": 1.36, "mean_absolute_difference_as_percent_of_the_mean_size": 5.2, "mean_absolute_difference_in_changes_between_members_as_percent_of_their_mean_size": 16.4}, "LDA against r²SCAN+rVV10": {"on_each_member's_sign": {"agree": 5, "disagree": 0}, "on_each_pair's_order": {"agree": 9, "disagree": 0, "too_close_to_tell": 1}, "mean_difference": -0.08, "mean_absolute_difference_as_percent_of_the_mean_size": 1.5, "mean_absolute_difference_in_changes_between_members_as_percent_of_their_mean_size": 37.3}, "HSE06 against r²SCAN+rVV10": {"on_each_member's_sign": {"agree": 5, "disagree": 0}, "on_each_pair's_order": {"agree": 9, "disagree": 0, "too_close_to_tell": 1}, "mean_difference": -0.26, "mean_absolute_difference_as_percent_of_the_mean_size": 1.0, "mean_absolute_difference_in_changes_between_members_as_percent_of_their_mean_size": 14.9}}}, {"quantity": "the polar phase's e33, in C/m²", "methods_and_checks": ["DFT, for one domain at 0 K, from structures that the learned potential PET-MAD proposed. Each functional has its own relaxations. Signs are for an axis along the polarisation, as counted from the fluorite structure. This quantity wasn't checked against measurements in HfO2 or ZrO2."], "members": [{"member": "in quasi-random arrangement 1", "r²SCAN+rVV10": -1.52, "r²SCAN": -1.31, "PBEsol": -1.39, "LDA": -1.63, "HSE06": -1.2}, {"member": "in quasi-random arrangement 2", "r²SCAN+rVV10": -1.05, "r²SCAN": -0.88, "PBEsol": -0.95, "LDA": -1.12, "HSE06": -0.79}, {"member": "in quasi-random arrangement 3", "r²SCAN+rVV10": -1.32, "r²SCAN": -1.13, "PBEsol": -1.24, "LDA": -1.44, "HSE06": -1.03}, {"member": "filling adjacent cation planes in turn, normal to the polar phase's b axis", "r²SCAN+rVV10": -1.72, "r²SCAN": -1.49, "PBEsol": -1.59, "LDA": -1.87, "HSE06": -1.38}, {"member": "filling adjacent cation planes in turn, normal to the polar phase's c axis", "r²SCAN+rVV10": -0.83, "r²SCAN": -0.65, "PBEsol": -0.71, "LDA": -0.77, "HSE06": -0.55}], "agreement": {"margin": 0.015, "all methods": {"on_each_member's_sign": {"agree": 5, "disagree": 0}, "on_each_pair's_order": {"agree": 10, "disagree": 0}}, "r²SCAN against r²SCAN+rVV10": {"on_each_member's_sign": {"agree": 5, "disagree": 0}, "on_each_pair's_order": {"agree": 10, "disagree": 0}, "mean_difference": 0.196, "mean_absolute_difference_as_percent_of_the_mean_size": 15.2, "mean_absolute_difference_in_changes_between_members_as_percent_of_their_mean_size": 6.7}, "PBEsol against r²SCAN+rVV10": {"on_each_member's_sign": {"agree": 5, "disagree": 0}, "on_each_pair's_order": {"agree": 10, "disagree": 0}, "mean_difference": 0.112, "mean_absolute_difference_as_percent_of_the_mean_size": 8.7, "mean_absolute_difference_in_changes_between_members_as_percent_of_their_mean_size": 5.8}, "LDA against r²SCAN+rVV10": {"on_each_member's_sign": {"agree": 5, "disagree": 0}, "on_each_pair's_order": {"agree": 10, "disagree": 0}, "mean_difference": -0.078, "mean_absolute_difference_as_percent_of_the_mean_size": 7.9, "mean_absolute_difference_in_changes_between_members_as_percent_of_their_mean_size": 20.9}, "HSE06 against r²SCAN+rVV10": {"on_each_member's_sign": {"agree": 5, "disagree": 0}, "on_each_pair's_order": {"agree": 10, "disagree": 0}, "mean_difference": 0.298, "mean_absolute_difference_as_percent_of_the_mean_size": 23.1, "mean_absolute_difference_in_changes_between_members_as_percent_of_their_mean_size": 8.9}}}, {"quantity": "the polar phase's d33 with its plane clamped, in pm/V", "methods_and_checks": ["DFT, for one domain at 0 K, from structures that the learned potential PET-MAD proposed. Each functional has its own relaxations. Signs are for an axis along the polarisation, as counted from the fluorite structure. This quantity wasn't checked against measurements in HfO2 or ZrO2."], "members": [{"member": "in quasi-random arrangement 1", "r²SCAN+rVV10": -4.12, "r²SCAN": -3.52, "PBEsol": -3.9, "LDA": -4.4, "HSE06": -3.09}, {"member": "in quasi-random arrangement 2", "r²SCAN+rVV10": -2.71, "r²SCAN": -2.26, "PBEsol": -2.52, "LDA": -2.84, "HSE06": -1.97}, {"member": "in quasi-random arrangement 3", "r²SCAN+rVV10": -3.48, "r²SCAN": -2.97, "PBEsol": -3.39, "LDA": -3.79, "HSE06": -2.61}, {"member": "filling adjacent cation planes in turn, normal to the polar phase's b axis", "r²SCAN+rVV10": -4.77, "r²SCAN": -4.06, "PBEsol": -4.51, "LDA": -5.17, "HSE06": -3.6}, {"member": "filling adjacent cation planes in turn, normal to the polar phase's c axis", "r²SCAN+rVV10": -2.0, "r²SCAN": -1.54, "PBEsol": -1.73, "LDA": -1.75, "HSE06": -1.21}], "agreement": {"margin": 0.05, "all methods": {"on_each_member's_sign": {"agree": 5, "disagree": 0}, "on_each_pair's_order": {"agree": 10, "disagree": 0}}, "r²SCAN against r²SCAN+rVV10": {"on_each_member's_sign": {"agree": 5, "disagree": 0}, "on_each_pair's_order": {"agree": 10, "disagree": 0}, "mean_difference": 0.546, "mean_absolute_difference_as_percent_of_the_mean_size": 16.0, "mean_absolute_difference_in_changes_between_members_as_percent_of_their_mean_size": 9.5}, "PBEsol against r²SCAN+rVV10": {"on_each_member's_sign": {"agree": 5, "disagree": 0}, "on_each_pair's_order": {"agree": 10, "disagree": 0}, "mean_difference": 0.206, "mean_absolute_difference_as_percent_of_the_mean_size": 6.0, "mean_absolute_difference_in_changes_between_members_as_percent_of_their_mean_size": 6.2}, "LDA against r²SCAN+rVV10": {"on_each_member's_sign": {"agree": 5, "disagree": 0}, "on_each_pair's_order": {"agree": 10, "disagree": 0}, "mean_difference": -0.174, "mean_absolute_difference_as_percent_of_the_mean_size": 8.0, "mean_absolute_difference_in_changes_between_members_as_percent_of_their_mean_size": 21.3}, "HSE06 against r²SCAN+rVV10": {"on_each_member's_sign": {"agree": 5, "disagree": 0}, "on_each_pair's_order": {"agree": 10, "disagree": 0}, "mean_difference": 0.92, "mean_absolute_difference_as_percent_of_the_mean_size": 26.9, "mean_absolute_difference_in_changes_between_members_as_percent_of_their_mean_size": 15.8}}}, {"quantity": "the tetragonal phase's mean static permittivity", "methods_and_checks": ["DFT, for one domain at 0 K, from structures that the learned potential PET-MAD proposed. Each functional has its own relaxations. Against measurements, the static permittivity of stress-free cells in r²SCAN+rVV10 had errors of −31 to +145% (8 values) in HfO2 and its alloys and −11 to +27% (6 values) in ZrO2 and its alloys."], "members": [{"member": "in quasi-random arrangement 1", "r²SCAN+rVV10": 40.9, "r²SCAN": 46.6, "PBEsol": 43.3, "LDA": 35.7, "HSE06": 43.4}, {"member": "in quasi-random arrangement 2", "r²SCAN+rVV10": 43.9, "r²SCAN": 51.2, "PBEsol": 47.5, "LDA": 37.9, "HSE06": 48.6}, {"member": "in quasi-random arrangement 3", "r²SCAN+rVV10": 40.8, "r²SCAN": 46.6, "PBEsol": 43.3, "LDA": 35.7, "HSE06": 43.4}, {"member": "filling adjacent cation planes in turn, normal to the polar phase's b axis", "r²SCAN+rVV10": 42.3, "r²SCAN": 48.3, "PBEsol": 45.3, "LDA": 36.8, "HSE06": 45.5}, {"member": "filling adjacent cation planes in turn, normal to the polar phase's c axis", "r²SCAN+rVV10": 40.5, "r²SCAN": 46.5, "PBEsol": 43.0, "LDA": 35.3, "HSE06": 43.0}], "agreement": {"margin": 0.4, "all methods": {"on_each_member's_sign": {"agree": 5, "disagree": 0}, "on_each_pair's_order": {"agree": 7, "disagree": 0, "too_close_to_tell": 3}}, "r²SCAN against r²SCAN+rVV10": {"on_each_member's_sign": {"agree": 5, "disagree": 0}, "on_each_pair's_order": {"agree": 7, "disagree": 0, "too_close_to_tell": 3}, "mean_difference": 6.16, "mean_absolute_difference_as_percent_of_the_mean_size": 14.8, "mean_absolute_difference_in_changes_between_members_as_percent_of_their_mean_size": 41.0}, "PBEsol against r²SCAN+rVV10": {"on_each_member's_sign": {"agree": 5, "disagree": 0}, "on_each_pair's_order": {"agree": 7, "disagree": 0, "too_close_to_tell": 3}, "mean_difference": 2.8, "mean_absolute_difference_as_percent_of_the_mean_size": 6.7, "mean_absolute_difference_in_changes_between_members_as_percent_of_their_mean_size": 34.9}, "LDA against r²SCAN+rVV10": {"on_each_member's_sign": {"agree": 5, "disagree": 0}, "on_each_pair's_order": {"agree": 7, "disagree": 0, "too_close_to_tell": 3}, "mean_difference": -5.4, "mean_absolute_difference_as_percent_of_the_mean_size": 13.0, "mean_absolute_difference_in_changes_between_members_as_percent_of_their_mean_size": 25.3}, "HSE06 against r²SCAN+rVV10": {"on_each_member's_sign": {"agree": 5, "disagree": 0}, "on_each_pair's_order": {"agree": 7, "disagree": 0, "too_close_to_tell": 3}, "mean_difference": 3.1, "mean_absolute_difference_as_percent_of_the_mean_size": 7.4, "mean_absolute_difference_in_changes_between_members_as_percent_of_their_mean_size": 61.4}}}, {"quantity": "the monoclinic phase's mean static permittivity", "methods_and_checks": ["DFT, for one domain at 0 K, from structures that the learned potential PET-MAD proposed. Each functional has its own relaxations. Against measurements, the static permittivity of stress-free cells in r²SCAN+rVV10 had errors of −31 to +145% (8 values) in HfO2 and its alloys and −11 to +27% (6 values) in ZrO2 and its alloys."], "members": [{"member": "in quasi-random arrangement 1", "r²SCAN+rVV10": 19.3, "r²SCAN": 19.7, "PBEsol": 20.2, "LDA": 19.0, "HSE06": 19.0}, {"member": "in quasi-random arrangement 2", "r²SCAN+rVV10": 19.3, "r²SCAN": 19.7, "PBEsol": 20.1, "LDA": 19.0, "HSE06": 18.9}, {"member": "in quasi-random arrangement 3", "r²SCAN+rVV10": 19.4, "r²SCAN": 19.8, "PBEsol": 20.3, "LDA": 19.1, "HSE06": 19.0}, {"member": "filling adjacent cation planes in turn, normal to the polar phase's b axis", "r²SCAN+rVV10": 19.5, "r²SCAN": 19.9, "PBEsol": 20.4, "LDA": 19.2, "HSE06": 19.2}, {"member": "filling adjacent cation planes in turn, normal to the polar phase's c axis", "r²SCAN+rVV10": 19.3, "r²SCAN": 19.7, "PBEsol": 20.2, "LDA": 19.0, "HSE06": 19.0}], "agreement": {"margin": 0.2, "all methods": {"on_each_member's_sign": {"agree": 5, "disagree": 0}, "on_each_pair's_order": {"agree": 0, "disagree": 0, "too_close_to_tell": 10}}, "r²SCAN against r²SCAN+rVV10": {"on_each_member's_sign": {"agree": 5, "disagree": 0}, "on_each_pair's_order": {"agree": 0, "disagree": 0, "too_close_to_tell": 10}, "mean_difference": 0.4, "mean_absolute_difference_as_percent_of_the_mean_size": 2.1, "mean_absolute_difference_in_changes_between_members_as_percent_of_their_mean_size": null}, "PBEsol against r²SCAN+rVV10": {"on_each_member's_sign": {"agree": 5, "disagree": 0}, "on_each_pair's_order": {"agree": 0, "disagree": 0, "too_close_to_tell": 10}, "mean_difference": 0.88, "mean_absolute_difference_as_percent_of_the_mean_size": 4.5, "mean_absolute_difference_in_changes_between_members_as_percent_of_their_mean_size": null}, "LDA against r²SCAN+rVV10": {"on_each_member's_sign": {"agree": 5, "disagree": 0}, "on_each_pair's_order": {"agree": 0, "disagree": 0, "too_close_to_tell": 10}, "mean_difference": -0.3, "mean_absolute_difference_as_percent_of_the_mean_size": 1.5, "mean_absolute_difference_in_changes_between_members_as_percent_of_their_mean_size": null}, "HSE06 against r²SCAN+rVV10": {"on_each_member's_sign": {"agree": 5, "disagree": 0}, "on_each_pair's_order": {"agree": 0, "disagree": 0, "too_close_to_tell": 10}, "mean_difference": -0.34, "mean_absolute_difference_as_percent_of_the_mean_size": 1.8, "mean_absolute_difference_in_changes_between_members_as_percent_of_their_mean_size": null}}}]}